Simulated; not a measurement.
{"formula": "TiCrAs2", "space_group": "P-3m1", "property": "surface energy and work function", "of": {"face": "(0 0 0 1)", "terminations": ["2 Cr, with As at 1.38 Å beneath it as cut", "As, with As at 0.14 Å and 2 Ti at 1.63 Å beneath it as cut"]}, "method": {"name": "r²SCAN on a slab", "program": "dft", "known_error": "In our r²SCAN tests on four faces of Fe and Ni, work functions were 0.25 to 1.0 eV too low, and Fe's mean surface energy matched measurement; other magnets' are untested."}, "notes": ["The slab was started in the crystal's magnetic order, and no other was tried at the face.", "The surface stress is rough: in our test on one face of a metal, it went from 0.8 to 1.9 N/m with the mesh and the thickness.", "The moments are sizes, for each element's outermost atoms, however deep those lie. Each is within a sphere whose radius is about 0.4 of its atom's shortest bond, so a change in that bond at the face changes the value by that alone.", "The cut breaks 26.5 Cr–As (2.53 to 2.57 Å) and 8.8 Ti–Cr (3.01 Å) bonds per nm², for the two new faces together.", "The slab's two sides differ, so its energy and stress are their means, and any pair of numbers is in the order of the terminations.", "The slab is bare and stoichiometric. A learned potential (PET-OMat) chose its cut and starting positions, from which r²SCAN relaxed it, with its middle held. A reconstruction may have been missed, and no other thickness was tried.", "The remaining notes are on the crystal's structure and ground state.", "A non-collinear magnetic order, of which none was calculated, may be lower.", "r²SCAN can give a metal moments that are too large, or that the real one lacks, and can choose the wrong order."], "caution": "The crystal's structure or ground state is in some doubt; see the notes after the results.", "values": {"mean_surface_energy_J_per_m2": 1.76, "work_function_eV": [4.05, 5.45], "mean_tensile_surface_stress_averaged_over_directions_N_per_m": 0.1, "outer_atoms_move_out_from_slab_middle_A": [{"Cr": -0.02}, {"As": -0.16}], "moment_within_spheres_of_topmost_atoms_μB": [{"Cr": 3.58}, {"Cr": 2.79}], "their_moment_within_spheres_in_the_crystal_μB": [{"Cr": 2.89}, {"Cr": 2.89}]}, "structure": {"cell": {"a": 3.619, "c": 6.014}, "sites": [["Ti", "1a", 0, 0, 0], ["Cr", "1b", 0, 0, 0.5], ["As", "2d", "1/3", "2/3", 0.2593]], "relaxed_in": "r²SCAN", "starting_structure": "a calculated one from the Materials Project", "slab": {"atoms": 32, "thickness_A": 12.0, "surface_cell": {"a": 3.64, "b": 12.45, "gamma": 90.0}}}, "ground_state": {"method": "r²SCAN", "program": "dft", "energy_above_hull_meV_per_atom": 0, "magnetic_order": "antiferromagnetic"}, "notes_on_the_results": {"notes": ["Another cut of this face gives 1.8 J/m².", "The remaining notes are on the crystal's structure and ground state.", "In its magnetic order, a distortion strains the crystal by up to 0.7% and shifts atoms by up to 0.10 Å, which is averaged out in the structure that is given."]}, "run_times": {"this_property": ["The learned potential PET-OMat, first guess at the structure, which DFT may not use (16 atoms): 10 s on 4 vCPUs (AMD EPYC).", "The learned potential PET-OMat, screening and relaxations of candidate slabs, 3 runs (at most 96 atoms): from 75 s (1 face) to 2.1 min (9 faces) on 16 vCPUs (AMD EPYC), summing to 4.7 min.", "r²SCAN relaxation in a fixed cell, 3 runs (32 atoms, 30 k-points, spin-polarised, cell with vacuum): from 83 s to 93 s (both of those: 6 steps) on 16 vCPUs (Intel Xeon), summing to 4.4 min.", "r²SCAN single point, 2 runs (32 atoms, 75 k-points, spin-polarised, cell with vacuum): 2.1 to 2.4 min each on 4 vCPUs (Intel Xeon 6975P-C).", "r²SCAN single point, 6 runs (spin-polarised): from 47 s (16 atoms, 825 k-points) to 6.3 min (64 atoms, 35 k-points, cell with vacuum) on 16 vCPUs, summing to 14 min.", "r²SCAN relaxation in a fixed cell, 2 runs (spin-polarised, cell with vacuum): 5 s (32 atoms, 30 k-points, 6 steps) and 8 s (64 atoms, 20 k-points, 5 steps) on one H100 GPU.", "Together these used 6.5 vCPU-hours and 13 s of an H100.", "These runs were for 5 cuts of its faces together."]}}